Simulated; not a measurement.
{"formula": "CsEuBr3", "space_group": "Pnma", "property": "effective masses", "method": {"name": "r²SCAN+rVV10 without spin–orbit coupling or phonons, as the bare bands' conductivity masses, averaged over each edge's carriers at 300 K", "program": "The DFT code and BoltzTraP2 26.3.1", "known_error": "We have no test on magnets or on bands as narrow as its holes', whose masses depend strongly on the functional, and whose real carriers often hop as small polarons."}, "notes": ["A carrier's mass is the harmonic mean over directions.", "The distance to the next band is the least at one k-point, among the states within 0.1 eV of the edge.", "A density-of-states mass is that of one band with both spins which would hold as many carriers.", "Spin–orbit coupling on its heavy atoms can change the masses markedly.", "The moments are held in their order, which a real crystal may have lost at 300 K. Another order, even of nearly the same energy, can halve or double a heavy mass.", "r²SCAN+rVV10 puts europium's filled 4f states too high, so the holes here may be theirs where a real crystal's aren't.", "The remaining notes are on the crystal's structure and ground state.", "r²SCAN can make the volume of a compound of divalent Eu 5% too small.", "r²SCAN puts europium's filled 4f states too high, so the real gap may be much wider than r²SCAN's.", "r²SCAN+rVV10 can choose the wrong magnetic order, or give one to a crystal that really has none."], "caution": "Some of these results are doubtful; see the notes after them.", "structure": {"cell": {"a": 8.345, "b": 11.693, "c": 8.01}, "sites": [["Cs", "4c", 0.0612, 0.25, 0.4818], ["Eu", "4a", 0, 0, 0], ["Br", "4c", 0.4924, 0.25, 0.5681], ["Br", "8d", 0.1998, 0.5352, 0.6959]], "relaxed_in": "r²SCAN+rVV10", "starting_structure": "a measured one from the Crystallography Open Database"}, "values": {"electron_mass_mₑ": 0.37, "electron_masses_by_direction_mₑ": {"along a": 0.35, "along b": 0.37, "along c": 0.39}, "electron_density_of_states_mass_mₑ": 0.23, "effective_density_of_conduction_states_at_300_K_per_cm3": 2.7e+18, "conduction_bottom_at": "Γ", "distance_to_the_next_conduction_band_of_its_spin_eV": 0.06, "distance_to_the_conduction_bottom_of_the_other_spin_eV": 0.17, "hole_mass_mₑ": 25, "hole_masses_by_direction_mₑ": {"along a": 23, "along b": 25, "along c": 27}, "hole_density_of_states_mass_mₑ": 17, "effective_density_of_valence_states_at_300_K_per_cm3": 1.7e+21, "valence_top_at": "Γ", "distance_to_the_next_valence_band_of_its_spin_eV": 0.0, "distance_to_the_valence_top_of_the_other_spin_eV": "over 3"}, "ground_state": {"method": "r²SCAN+rVV10", "program": "dft", "energy_above_hull_meV_per_atom": 19, "magnetic_order": "ferromagnetic", "kind_of_order_is_decided_in_this_method": false}, "notes_on_the_results": {"notes": ["Holes, whose edge lies at Γ: 22.7 mₑ along a, 24.7 along b and 26.7 along c, with a harmonic mean of 24.6. Their density-of-states mass, that of one band with both spins which would hold as many carriers as all their valleys do, is 16.7 mₑ. Three bands of one spin meet at the edge. The other spin's edge lies about 3.86 eV lower.", "The gap of these bands, 1.34 eV, is well under HSE06's, 3.32, so their edges may be other states than the real ones, or have other shapes.", "The remaining notes are on the crystal's structure and ground state.", "The magnetic order is undecided, since the lowest states are too close to rank with confidence.", "The gap depends on the order: in r²SCAN+rVV10 and on the same k-points, another state, with opposed spins and no net moment, has a gap that is 0.08 eV wider."]}, "run_times": {"this_property": ["r²SCAN+rVV10 single point with band energies, 6 runs (20 atoms, 64 k-points, spin-polarised): from 42 s (bands at 20 k-points) to 2.6 min (bands at 320 k-points) on 16 vCPUs (AMD EPYC), summing to 11 min.", "BoltzTraP2, band interpolation and Boltzmann transport (20 atoms, 34 bands, 350 irreducible k-points): 13 s on 4 vCPUs (AMD EPYC).", "Together these used 2.9 vCPU-hours."]}}